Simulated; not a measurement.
{"formula": "TiNbFe2", "space_group": "P4/mmm", "property": "relaxed structure and formation energy", "method": {"name": "r²SCAN", "program": "dft", "known_error": "On magnetic metals in our tests, it missed measured formation enthalpies by 0.08 eV per atom and volumes by 2% on average. Its competing phases and elements may have used any of our builds. Put on one zero, their energies agreed within 0.13 meV per atom in nine of ten, but about one magnetic run in fifty ended in another state."}, "notes": ["A learned potential took the relaxation's first steps, and DFT finished it. No distortion of lower symmetry was looked for, except any that an order of spins or orbitals brings, so the crystal may be unstable against one.", "The hull is built from a list of measured and predicted phases of these elements, in the same method. Most of those were relaxed by a learned potential and then loosely by DFT, which in a few left the potential's cell as it was.", "In our tests the cohesive energies of 22 transition metals missed by 0.4 eV per atom on average, and a compound carries its elements' errors in proportion.", "The states at the Fermi level are averaged over about 0.1 eV.", "The formation energy is relative to ω-Ti (lower in r²SCAN than its usual form), bcc Nb and ferromagnetic bcc Fe.", "r²SCAN puts the magnetic metals Cr, Fe and Co too low in energy beside many of their compounds, so one that has been made can seem unstable, most of all where that element is among its competing phases. In our tests, the formation energies of CoSb, Co₂P, Zr₂Co, HfCo₂, FeGe, FeSi and Cr₃Si lay about 0.1 to 0.2 eV per atom above measured ones, but those of Pt's alloys with Cr or Fe (CrPt₃, FePt, FePt₃ and Fe₃Pt) lay about as far below.", "r²SCAN can give a metal moments that are too large, or that the real one lacks, and can choose the wrong order."], "values": {"formation_energy_eV_per_atom": -0.075, "energy_above_hull_meV_per_atom": 88, "cohesive_energy_eV_per_atom": 5.19, "band_gap_eV": 0.0, "states_at_fermi_level_per_eV_per_atom": 0.82, "unenhanced_sommerfeld_coefficient_mJ_per_K2_per_mol_of_atoms": 1.92, "density_g_per_cm3": 7.44, "volume_Å3_per_atom": 14.09, "magnetic_order": "ferrimagnetic", "kind_of_order_is_decided_in_this_method": true, "net_moment_μB_per_formula_unit": 1.41, "dimensions_of_bonding": 3, "is_polar": false, "nearest_neighbours_Å": {"Nb–Fe": 2.64, "Ti–Fe": 2.64}, "neighbours": {"Ti": "8 Fe at 2.64 Å, 2 Ti at 3.03 Å and 4 Nb at 3.05 Å", "Nb": "8 Fe at 2.64 Å, 2 Nb at 3.03 Å and 4 Ti at 3.05 Å", "Fe": "4 Ti at 2.64 Å, 4 Nb at 2.64 Å and 6 Fe (2 at 3.03 and 4 at 3.05 Å)"}, "lowest_mixture_of_other_formulas": [{"formula": "TiFe2", "space_group": "Fd-3m", "share_of_atoms": 0.75, "formation_energy_eV_per_atom": -0.218, "structure_is_by_analogy": true}, {"formula": "Nb", "share_of_atoms": 0.25}], "energy_above_that_mixture_meV_per_atom": 88}, "structure": {"cell": {"a": 4.31, "c": 3.033}, "sites": [["Ti", "1a", 0, 0, 0], ["Nb", "1c", 0.5, 0.5, 0], ["Fe", "2e", 0, 0.5, 0.5]], "relaxed_in": "r²SCAN", "before_relaxation": {"source": "a calculated one from the Alexandria database", "space_group": "P4/mmm", "cell": {"a": 4.27, "c": 3.021}, "sites": [["Ti", "1a", 0, 0, 0], ["Nb", "1c", 0.5, 0.5, 0], ["Fe", "2e", 0, 0.5, 0.5]]}}, "notes_on_the_results": {"notes": ["Another structure of this formula, one built by analogy in space group Fm-3m, lies 6 meV per atom below the crystal. That structure has a formation energy of −0.081 eV per atom and 14.0 Å³ per atom, and is listed with 4 atoms in its primitive cell. On its own mesh of k-points, that structure's gap is zero in r²SCAN.", "The TiFe₂ in the mixture lies 7 meV per atom below a measured form, which is in space group P6_3/mmc (COD 1539904)."]}, "run_times": {"relaxation_and_ground_state": ["The learned potential PET-OMat, first guess at the structure, which DFT may not use (4 atoms): 4 s on 4 vCPUs (AMD EPYC).", "r²SCAN single point, 3 runs (4 atoms, spin-polarised): from 13 s (160 k-points) to 17 s (504 k-points, light settings) on 4 vCPUs (Intel Xeon), summing to 45 s.", "r²SCAN relaxation (4 atoms, 648 k-points, spin-polarised, 10 steps): 34 s on 4 vCPUs (Intel Xeon).", "r²SCAN relaxation, 3 runs (spin-polarised): from 14 s (8 atoms, 350 k-points, 5 steps) to 33 s (4 atoms, 3,744 k-points, 8 steps) on 16 vCPUs (Intel Xeon), summing to 80 s.", "r²SCAN single point, 14 runs (light settings): from 6 s (4 atoms, 512 k-points) to 20 s (8 atoms, 256 k-points, spin-polarised) on 4 vCPUs (Intel Xeon), summing to 3.2 min.", "r²SCAN single point (8 atoms, 1,872 k-points, spin-polarised): 39 s on 16 vCPUs (Intel Xeon).", "r²SCAN single point with band energies (4 atoms, 3,744 k-points, bands at 344 k-points, spin-polarised): 23 s on 16 vCPUs (Intel Xeon).", "Together these used 56 vCPU-minutes."]}}